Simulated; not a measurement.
{"formula": "NaTl2AlBr6", "space_group": "P-3m1", "property": "band gap", "method": {"name": "HSE06, without phonons or spin–orbit coupling, but for the values that name the coupling", "program": "dft"}, "notes": ["The change that spin–orbit coupling makes to the gap is from HSE06 made self-consistent with it.", "In our tests on five halides of Tl or Pb, HSE06's gap with the coupling was 0.4 to 1.0 eV narrower than the measured one."], "structure": {"cell": {"a": 7.256, "c": 6.871}, "sites": [["Na", "1a", 0, 0, 0], ["Tl", "2d", "1/3", "2/3", 0.3395], ["Al", "1b", 0, 0, 0.5], ["Br", "6i", 0.1635, 0.8365, 0.7108]], "relaxed_in": "r²SCAN+rVV10", "starting_structure": "a calculated one from the Alexandria database"}, "values": {"band_gap_eV": 4.35, "gap_type": "direct", "valence_top_at": "Γ", "conduction_bottom_at": "Γ", "least_direct_gap_eV": 4.35, "band_gap_with_spin_orbit_eV": 4.26, "least_direct_gap_with_spin_orbit_eV": 4.26}, "ground_state": {"method": "r²SCAN+rVV10", "program": "dft", "energy_above_hull_meV_per_atom": 54, "band_gap_eV": 3.72, "band_gap_with_spin_orbit_eV": 3.62, "magnetic_order": "none"}, "notes_on_the_results": {"on_the_method": {"known_error": "In our tests on ten ionic halides to which it gave 4 to 6 eV, HSE06 was 1.1 to 2.6 eV narrower than the measured band gap."}}, "run_times": {"this_property": ["HSE06 single point with band energies (10 atoms, 18 k-points, bands at 2 k-points): 26 s on 16 vCPUs (Intel Xeon).", "HSE06 single point (10 atoms, 18 k-points): 14 s on 16 vCPUs (Intel Xeon).", "HSE06+SOC single point (10 atoms, 18 k-points): 49 s on 16 vCPUs (Intel Xeon).", "Together these used 24 vCPU-minutes."]}}